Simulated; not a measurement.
{"formula": "Na2PuZr2Te6", "space_group": "C2/m", "property": "electric field gradients and quadrupole couplings", "method": {"name": "r²SCAN+rVV10", "program": "dft", "known_error": "In our tests on 74 crystals, none a known magnet or with a U, 83 quadrupole couplings lay typically 10% from the measured ones, but small ones can be far off, and in four salts with nearly degenerate d orbitals Fe's Mössbauer splittings were mostly 1.6 to 3 times too large."}, "notes": ["The gradients are for atoms at rest. Vzz is the tensor's principal value of largest size. A coupling is the size of eQVzz/h, for the isotope's tabulated quadrupole moment Q (Stone, IAEA, INDC(NDS)-0833, 2021). A site's number counts its element's sites in the structure's order.", "Spin–orbit coupling is left out, which can move the gradients at and beside Pu and Te. In our tests it moved some heavy elements' by next to nothing, and Bi's in Bi₂Se₃ by over half.", "The gradients are those of the magnetic state, whose order, uneven filling of the orbitals or slight distortion can give a site a gradient or an asymmetry that the structure's symmetry forbids. Where it makes a site's atoms differ, the largest is given. An NQR line leaves out the hyperfine field of that order, which would split it.", "The remaining notes are on the crystal's structure and ground state.", "A partly filled 5f shell has several states in r²SCAN, and a calculation can end in one that is up to 0.1 eV per atom above the lowest, with another gap and another ranking of the magnetic orders. In our tests, r²SCAN's volumes for metals with moments on plutonium ran from 6% too small to 10% too large.", "The ground state's moments on plutonium are the spins alone, without the orbital moments that spin–orbit coupling brings. The real moments on plutonium, and their order, may be quite different, and in many such metals they vanish.", "DFT can miss strong correlation in the 5f bands of plutonium, so the real states at the Fermi level may be quite different.", "r²SCAN+rVV10 can give a metal moments that are too large, or that the real one lacks, and can choose the wrong order."], "caution": "Some of these results are doubtful; see the notes after them.", "structure": {"cell": {"a": 7.242, "b": 12.792, "c": 7.853, "beta": 107.79}, "sites": [["Na", "4g", 0, 0.1573, 0], ["Pu", "2c", 0, 0, 0.5], ["Zr", "4h", 0, 0.332, 0.5], ["Te", "4i", 0.2818, 0, 0.2681], ["Te", "8j", 0.2515, 0.1757, 0.733]], "relaxed_in": "r²SCAN+rVV10", "starting_structure": "a calculated one from the Alexandria database"}, "values": {"sites": {"Na": {"Vzz_1e21_V_per_m2": 0.1, "asymmetry": 0.73, "Vzz_axis": "at 85° to its shortest bond (to Te)", "isotope": "23Na", "quadrupole_coupling_size_MHz": 0.256, "highest_NQR_line_MHz": 0.139}, "Pu": {"Vzz_1e21_V_per_m2": null}, "Zr": {"Vzz_1e21_V_per_m2": -2.52, "asymmetry": 0.25, "isotope": "91Zr", "quadrupole_coupling_size_MHz": 10.7, "highest_NQR_line_MHz": 3.18}, "Te1": {"Vzz_1e21_V_per_m2": -7.23, "asymmetry": 0.18}, "Te2": {"Vzz_1e21_V_per_m2": -5.56, "asymmetry": 0.45}}}, "ground_state": {"method": "r²SCAN+rVV10", "program": "dft", "energy_above_hull_meV_per_atom": 31, "magnetic_order": "antiferromagnetic", "kind_of_order_is_decided_in_this_method": false}, "notes_on_the_results": {"notes": ["In 10²¹ V/m², Vzz comes out as −14.3 (asymmetry 0.77) at Pu. That isn't given as a value, since the f shell may be partly filled, and this calculation can't be relied on for which of its orbitals are filled.", "At Zr, Te1 and Te2, a coarser mesh of k-points may change the gradient by up to a quarter, or by 0.04 × 10²¹ V/m² where it is small.", "The remaining notes are on the crystal's structure and ground state.", "The magnetic order is undecided, since the lowest states are too close to rank with confidence."]}, "run_times": {"this_property": ["r²SCAN+rVV10 single point with electric field gradients, with its SCF unconverged (22 atoms, 300 k-points, spin-polarised): 21 min on 16 vCPUs (Intel Xeon).", "r²SCAN+rVV10 single point with electric field gradients, 2 runs (22 atoms, spin-polarised): 17 min (147 k-points) and 38 min (300 k-points) on 32 vCPUs (Intel Xeon).", "Together these used 35 vCPU-hours."]}}